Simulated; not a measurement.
{"step": "MoO2(NH2)Br* → MoO2(HBr)(NH)*", "face": "β-Mo₂N(001)", "about": "Part of a network of reactions for the thermal atomic layer deposition of Mo2N on itself. The slab was cut from the crystal at rev-vdW-DF2's lattice (a = 4.244, c = 7.987 Å), and is 10.3 Å thick, with its lowest 67% of atoms held and Mo and N outermost. In rev-vdW-DF2 it had the lowest surface energy of 12 endings with the film's own formula, of 8 low-index faces that aren't polar, each in its smallest cell. In rev-vdW-DF2's tests of this slab with Cl, CO and an adatom, a finer k-mesh than the energies' moved an energy of adsorption by up to 0.03 eV (1.3%), a wider cell (where the site was the same) by 0.01 eV (0.4%), and more held layers by 0.01 eV (0.6%), where the percentages are of those energies' mean size. In rev-vdW-DF2 3.5% of the bulk crystal's phonon modes are imaginary, down to 125i cm⁻¹, so it may distort, though this slab didn't. By that functional's static energies this ending would take up more N wherever the film is stable, so a lone fragment here binds to a face that would probably be partly covered. Vibrations are taken on a rigid slab, so by the reduced mass the stretch of a bond to one of its N, other than H's, can be a quarter or more too low. The film is taken to be this form of the crystal, though it may grow in another, or be amorphous.", "method": "Plane-wave PAW DFT in our DFT code. rev-vdW-DF2 made the structures and vibrations, from starts that learned potentials proposed, and r²SCAN+rVV10, optB88-vdW and RPBE are single points on those structures. optB88-vdW is close kin to rev-vdW-DF2, so their agreement shows little, and RPBE has no dispersion, so it binds large fragments too weakly. A star marks what is adsorbed. Each fragment is alone in its cell on a clean face, where a film that grows is crowded and rough. Energies are electronic, with no zero-point energy unless they say so. The slab is Mo72N36, with its lowest 72 atoms held, in a cell of 1.08 nm² by 25 Å, with a dipole correction. Its k-mesh is 2×2 shifted for structures and 3×3 shifted for energies, which are extrapolated from a Gaussian smearing of 0.2 eV. Each energy had a search for lower electronic states. rev-vdW-DF2's also tested for a magnet, and the other methods have spin only where it found one. Wavenumbers are with the slab held still, so by the reduced mass the stretch of a bond to one of its atoms is too low, by up to about half where that atom is much the lighter. Reactants and products are each at their lowest found, and apart, from runs that aren't among those timed here. Atoms count as bonded within 1.22 times the sum of their covalent radii plus 0.1 Å, and hollows of different stacking aren't told apart.", "search": "The learned potential PET-MAD began 36 scans and 80 guesses with the bonds half made, and refined the lowest. DFT tried 1 of the lowest paths, and a lower one may exist. Moves between sites and conformers are taken to be faster than the step. One calculator jumped between all these structures, which is the likely cause of any warning on its trajectory's energy.", "known_errors": ["Against 15 barriers of small molecules on Ru, Rh, Ir and NiAl, derived from measurements (three are those of functionals that match molecular beams, one of them RPBE), the mean absolute error was 0.41 eV (46% of the mean size) in rev-vdW-DF2, 0.50 (55%) in r²SCAN+rVV10, 0.35 (39%) in optB88-vdW and 0.16 (18%) in RPBE. On average rev-vdW-DF2 put the 7 from the gas 0.56 eV (77%) too low, the 5 splittings on the surface 0.29 eV (31%) too low and the 3 recombinations 0.28 eV (22%) too high. In rev-vdW-DF2, 29 differences between them of over 0.2 eV (0.87 on average) were 58% off, and 86% had the right sign. So rev-vdW-DF2 missed our pass mark (0.2 eV and 25%, with differences under 50% off and 85% right in sign). RPBE met it. Trends between faces are barely tested. No measured case had a halogen, a precursor or a large ligand, or was on Mo or a silicide.", "In all 26 whole reactions that were checked against tabulated enthalpies (of metal halides, carbonyls and RuO₄), all four methods put the way from the gaseous precursor to the film too far uphill, by a mean 1.6 to 1.9 eV a molecule (47% to 57% of the mean size). Their spread doesn't show this error, and how it's shared among the steps is unknown.", "A random 162 steps were searched again on PET-MAD alone, about three times as hard and from another seed. In rev-vdW-DF2 its top was over 0.1 eV lower (about 14% of a typical barrier) in 24, and that much higher in 11. Only 10 of the lower ones were converged saddles that lead to the products, and those were at most 0.5 eV lower.", "As a test of the program alone, VASP made r²SCAN+rVV10 single points on the same structures for 1099 steps of smaller fragments without spin. Its barriers differed from our DFT code's by a mean 0.004 eV (0.6% of their mean size), and by at most 0.03."], "outcome": "On the lowest proposed path DFT couldn't converge this step's saddle, so the barrier is only an estimate, which may be too high or too low. The top is no stationary point: DFT relaxed it with its reacting coordinates held where PET-MAD's path was highest, and with springs on any other bond within the adsorbate that was about to part. ", "reaction_energy_eV": {"rev-vdW-DF2": 2.79, "r²SCAN+rVV10": 2.97, "optB88-vdW": 2.79, "RPBE": 2.47, "range": "0.50 eV, 18% of their mean size (0.18 eV without RPBE)", "signs": "agree"}, "in_rev-vdW-DF2": {"apart": {"MoO2(NH2)Br*": "Mo to 4 Mo; Br to 1 Mo; N to 1 Mo; O to 1 Mo (×2)", "MoO2(HBr)(NH)*": "Mo to 4 Mo; N to 1 Mo; O to 1 Mo (×2)"}, "at_the_top": {"bonds_to_the_slab_Å": {"Mo1–Mo(s)": [2.68, 2.74, 2.76, 3.17], "Br2–Mo(s)": [2.84], "N3–Mo(s)": [2.0], "O6–Mo(s)": [1.99], "O7–Mo(s)": [2.0]}, "own_bonds_Å": {"Mo1–Br2": 3.01, "Mo1–N3": 1.97, "Br2–H4": 1.43, "N3–H5": 1.02, "Mo1–O6": 1.9, "Mo1–O7": 1.82}, "bader_charge_e": -1.31, "bader_charges_e": {"Mo1": 1.5, "Br2": -0.11, "N3": -1.23, "H4": 0.15, "H5": 0.35, "O6": -1.03, "O7": -0.94}, "work_function_eV": {"clean": 4.15, "with_it": 3.94}, "d_band_centre_of_the_bonded_atoms_when_clean_eV": -0.3, "largest_move_of_a_slab_atom_Å": 0.2, "wavenumbers_cm-1": "337i 72i 58 75 113 128 168 223 241 265 309 390 411 450 460 634 668 707 762 2372 3393", "structure_Å": "Mo1 0.00 0.00 1.71; Br2 2.07 2.03 2.51; N3 -1.06 1.65 1.91; H4 1.12 3.10 2.43; H5 -1.36 2.31 2.63; O6 1.60 -1.01 1.86; O7 -1.30 -1.28 1.70; Mo(s) -1.26 -1.25 -0.30; Mo(s) 1.75 1.72 -0.30; Mo(s) -1.16 1.70 -0.09; Mo(s) 1.70 -1.18 -0.11"}}, "notes": ["In rev-vdW-DF2, r²SCAN+rVV10, optB88-vdW the top lies below the reactants or the products, so the barrier is only the rise to the higher of those."], "doubts": ["Some of these results are doubtful; see the notes after them."], "notes_on_the_results": {"doubts": ["The top had the program's warning on its electronic state: density in vacuum."]}, "run_times": ["a search for a fragment's poses with the learned potential PET-MAD (115 atoms): 1,446 s on 16 vCPUs (Intel Xeon).", "a search for a step's saddles with the learned potential PET-MAD (115 atoms): 3,396 s on 16 vCPUs (Intel Xeon).", "rev-vdW-DF2 search for a saddle and its ends in our DFT code, with the learned potential PET-MAD choosing the steps (115 atoms): 1,432 s on 16 vCPUs (Intel Xeon).", "rev-vdW-DF2 relaxation of a slab in our DFT code (108 atoms): 56 s on 16 vCPUs (AMD EPYC).", "rev-vdW-DF2 single point on a slab in our DFT code, with a search for lower electronic states, 3 runs (108 to 115 atoms): 35 to 867 s each on 16 vCPUs (AMD EPYC, Intel Xeon).", "r²SCAN+rVV10 single point on a slab in our DFT code, with a search for lower electronic states, 2 runs (108 to 115 atoms): 267 to 332 s each on 16 vCPUs (AMD EPYC, Intel Xeon).", "optB88-vdW single point on a slab in our DFT code, with a search for lower electronic states, 2 runs (108 to 115 atoms): 127 to 247 s each on 16 vCPUs (AMD EPYC, Intel Xeon).", "RPBE single point on a slab in our DFT code, with a search for lower electronic states, 2 runs (108 to 115 atoms): 81 to 180 s each on 16 vCPUs (AMD EPYC, Intel Xeon).", "rev-vdW-DF2 force constants of an adsorbate by finite differences in our DFT code, 2 runs (115 atoms): 465 to 532 s each on 16 vCPUs (AMD EPYC, Intel Xeon)."]}